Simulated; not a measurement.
{"formula": "CaIn2F8", "space_group": "C2/m", "property": "band gap", "method": {"name": "HSE06, without phonons or spin–orbit coupling, but for the values that name the coupling", "program": "dft"}, "notes": ["Coordinates of k are in the reciprocal axes of the conventional cell."], "values": {"band_gap_eV": 6.41, "gap_type": "indirect, but nearly direct", "valence_top_at": "zone-boundary point k = (0, 1, 0.5)", "conduction_bottom_at": "Γ", "least_direct_gap_eV": 6.43, "least_direct_gap_at": "Γ", "band_gap_with_spin_orbit_eV": 6.41}, "structure": {"cell": {"a": 6.583, "b": 9.733, "c": 4.075, "beta": 102.3}, "sites": [["Ca", "2a", 0, 0, 0], ["In", "4h", 0, 0.3213, 0.5], ["F", "4g", 0, 0.2434, 0], ["F", "4i", 0.3771, 0, 0.202], ["F", "8j", 0.1911, 0.1337, 0.5791]], "relaxed_in": "r²SCAN", "starting_structure": "a calculated one from the Alexandria database"}, "ground_state": {"method": "r²SCAN", "program": "dft", "energy_above_hull_meV_per_atom": 31, "band_gap_eV": 4.99, "magnetic_order": "none"}, "notes_on_the_results": {"notes": ["Spin–orbit coupling doesn't change the gap in r²SCAN on this structure, and so is taken not to change HSE06's."], "on_the_method": {"known_error": "In our tests on 19 halides to which it gave over 6 eV, HSE06 was 2 eV narrower than the measured gap on average."}}, "run_times": {"this_property": ["HSE06 single point with band energies (11 atoms, 45 k-points, bands at 7 k-points): 8 s on 16 vCPUs (AMD EPYC).", "r²SCAN+SOC single point with band energies (11 atoms, 80 k-points, with a search for the band edges over many further k-points): 9 s on 16 vCPUs (AMD EPYC).", "Together these used 4.5 vCPU-minutes.", "Of these, the runs added for a study of the band edges with spin–orbit coupling (methods run: r²SCAN+SOC) used 2.4 vCPU-minutes.", "A calculation may also rest on runs that weren't added for it."]}}